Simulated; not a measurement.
{"formula": "Sr2LaNi4Ga2", "space_group": "C2/m", "property": "orbital make-up of the electronic states", "method": {"name": "r²SCAN, with Löwdin's projections of the states", "program": "our DFT code", "known_error": "In our tests on 61 crystals, our DFT code and VASP agreed within 0.05 eV on a centre and 1 point on a share nine times in ten, but another choice of orbitals often changes a share by 10 to 60% of itself, and typically moves a centre by 0.1 eV, or by 0.3 for an early metal's d and 0.7 for a metal's p."}, "notes": ["Our DFT code projects the states on free atoms' orbitals, made orthogonal by Löwdin's method, and our own script averages over energy, so counts and shares are approximate.", "A shell's centre is the mean energy of the middle 80% of its filled states, over all its element's atoms, and its marks are the means around their 10% and 90% points. Its count includes its share of the bonds, so a formally empty shell has one too.", "Energies are from the Fermi level, and states are counted down to −12 eV, or −17 for La 5d, Ga 4s and Ga 4p. A shell may have gaps between its marks, so its centre is a mean and needn't be a level. Weight in a distant band can pull a mark far out, and the centre too.", "Densities of states are of both spins, and are converged to about 5%, except beside narrow peaks and in dips. Those at the Fermi level are averaged over about 0.1 eV, so beside a steep edge they take in its tail.", "The rest of the states lies in shells that aren't named, such as most elements' outer s, or in no orbital, as between the atoms. Most metals' empty p shells aren't projected on, so their neighbours' counts and shares take in part of that weight.", "The empty d shell of Sr is projected on for the shares, and not for the counts.", "The d shells of Sr and La are wide enough to take in part of the neighbours' states, so their weight in the filled states and at the Fermi level can be too high.", "The f shell of La is empty in the free atom, so its count is mixed in from other states, and its weight in the filled states and at the Fermi level depends much on the projection."], "structure": {"cell": {"a": 10.539, "b": 4.209, "c": 8.445, "beta": 98.38}, "sites": [["Sr", "4i", 0.3771, 0, 0.6143], ["La", "2a", 0, 0, 0], ["Ni", "4i", 0.0957, 0, 0.6768], ["Ni", "4i", 0.2554, 0, 0.9192], ["Ga", "4i", 0.3229, 0, 0.2055]], "relaxed_in": "r²SCAN", "starting_structure": "a calculated one from the Open Quantum Materials Database"}, "values": {"filled_shells": {"La 5d": {"electrons_per_atom": 2.2, "centre_eV": -2.37, "lower_mark_eV": -5.8, "upper_mark_eV": -0.4}, "La 4f": {"electrons_per_atom": 0.2, "centre_eV": -1.69, "lower_mark_eV": -3.5, "upper_mark_eV": -0.3}, "Ni 3d": {"electrons_per_atom": 8.9, "centre_eV": -1.73, "lower_mark_eV": -2.9, "upper_mark_eV": -0.9}, "Ga 4s": {"electrons_per_atom": 1.4, "centre_eV": -6.81, "lower_mark_eV": -8.0, "upper_mark_eV": -2.7}, "Ga 4p": {"electrons_per_atom": 2.7, "centre_eV": -2.57, "lower_mark_eV": -4.4, "upper_mark_eV": -0.4}}, "states_at_the_fermi_level_per_eV_per_atom": 0.59, "mean_states_per_eV_per_atom_in_ranges_from_the_fermi_level": {"−1.5 to 0 eV": 1.33, "−0.3 to 0 eV": 0.61, "0 to 0.3 eV": 0.61, "0 to 1.5 eV": 0.68}, "shares_at_the_fermi_level_percent": {"Ni 3d": 36, "Ga 4p": 22, "Sr 4d": 15, "La 5d": 11, "La 4f": 1, "Ga 4s": 1, "the rest": 14}, "states_at_the_fermi_level_per_eV_per_atom_of_its_element": {"Sr 4d": 0.41, "La 5d": 0.58, "La 4f": 0.077, "Ni 3d": 0.47, "Ga 4s": 0.03, "Ga 4p": 0.58}}, "ground_state": {"method": "r²SCAN", "program": "our DFT code", "energy_above_hull_meV_per_atom": 68, "magnetic_order": "none"}, "notes_on_the_results": {"notes": ["Within 1.5 eV of the Fermi level the density of states, per eV and atom and averaged over about 0.1 eV, is highest (2.83) at the lower end of that range. Within 1.5 eV of the Fermi level it is lowest (0.54) at +1.25 eV."]}, "run_times": {"this_property": ["Our DFT code, r²SCAN single point with density of states, 2 runs (9 atoms, 405 k-points, 2,312-point k-mesh for the density of states): 55 to 56 s each on 16 vCPUs (AMD EPYC).", "Of these, the runs added for the analysis of the shells (methods run: r²SCAN) used 15 vCPU-minutes.", "Of these, the runs added for the analysis of the Fermi level (methods run: r²SCAN) used 15 vCPU-minutes.", "A calculation may also rest on runs that weren't added for it."]}}